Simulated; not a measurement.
{"formula": "MgNiRuP2", "space_group": "I-4m2", "property": "plasma frequency and Fermi velocity", "method": {"name": "r²SCAN", "program": "The DFT code and BoltzTraP2 26.3.1", "known_error": "In our tests on 28 metals, its plasma frequencies missed the measured ones by 13% in the median and were mostly too high, most of all in the magnets Fe and FeSn, at 1.7 and 2.6 times the measured."}, "notes": ["BoltzTraP2 interpolated the bands from 936 irreducible k-points. The sums over the Fermi surface are at 300 K, without spin–orbit coupling. The plasma frequency is Drude's, unscreened. All electrons are taken to have one mean free path λ, which isn't calculated. Correlations that make electrons heavier are left out.", "These are the figures of the magnetic order that is given, and can change much with that order."], "caution": "The crystal's structure or ground state is in some doubt; see the notes after the results.", "structure": {"cell": {"a": 3.887, "c": 9.207}, "sites": [["Mg", "2a", 0, 0, 0], ["Ni", "2c", 0, 0.5, 0.25], ["Ru", "2d", 0, 0.5, 0.75], ["P", "4e", 0, 0, 0.3818]], "relaxed_in": "r²SCAN", "starting_structure": "a calculated one from the Open Quantum Materials Database"}, "values": {"plasma_frequency_eV": 2.8, "rms_fermi_velocity_1e5_m_per_s": 3.08, "resistivity_times_mean_free_path_1e-16_ohm_m2": 23.0, "lowest_plasma_frequency_eV": 2.16, "highest_plasma_frequency_eV": 3.07, "resistivity_times_mean_free_path_along_best_axis_1e-16_ohm_m2": 20.3, "resistivity_times_mean_free_path_along_worst_axis_1e-16_ohm_m2": 31.6}, "ground_state": {"method": "r²SCAN", "program": "dft", "energy_above_hull_meV_per_atom": 77, "magnetic_order": "antiferromagnetic", "kind_of_order_is_decided_in_this_method": false}, "notes_on_the_results": {"notes": ["The plasma frequency is 3.07 eV in the ab plane and 2.16 along c, with a root mean square of 2.80. On their own k-mesh, these sums have 0.44 states per eV and atom at the Fermi level.", "The resistivity times λ is 20.3 × 10⁻¹⁶ Ω m² in the ab plane and 31.6 along c, with a harmonic mean of 23.0.", "The remaining notes are on the crystal's structure and ground state.", "The magnetic order is undecided, since the lowest states are too close to rank with confidence. Only some starts reach its moments, and DFT often gives such a metal moments that the real one lacks, so this one's may not be real."]}, "run_times": {"this_property": ["r²SCAN single point with band energies, 8 runs (10 atoms, 784 k-points, spin-polarised): from 16 s (bands at 72 k-points) to 49 s (bands at 320 k-points) on 16 vCPUs (AMD EPYC), summing to 4.5 min.", "BoltzTraP2, band interpolation and Boltzmann transport, 4 runs (10 atoms): from 6 s (12 bands, 147 irreducible k-points) to 13 s (12 bands, 936 irreducible k-points) on 4 vCPUs (AMD EPYC), summing to 33 s.", "Together these used 74 vCPU-minutes."]}}